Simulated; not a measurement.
{"formula": "Ba6AuSe2I3", "space_group": "C2/m", "property": "relaxed structure and formation energy", "method": {"name": "r²SCAN+rVV10", "program": "dft"}, "notes": ["A learned potential took the relaxation's first steps, and DFT finished it. No distortion of lower symmetry was looked for, except any that an order of spins or orbitals brings, so the crystal may be unstable against one.", "The values with spin–orbit coupling rest on a further run, with no atom moved and the spins started along c. All the others leave it out.", "The hull is built from a list of measured and predicted phases of these elements, in the same method. Most of those were relaxed by a learned potential and then loosely by DFT, which in a few left the potential's cell as it was.", "In our tests the cohesive energies of 22 transition metals missed by 0.4 eV per atom on average, and a compound carries its elements' errors in proportion.", "The states at the Fermi level are averaged over about 0.1 eV.", "A label such as Ba1 counts that element's sites, in the structure's order.", "The formation energy is relative to bcc Ba, fcc Au, trigonal Se and solid I₂.", "Our list of phases has no other structure of this formula, so none was compared.", "r²SCAN+rVV10 can give a metal moments that are too large, or that the real one lacks, and can choose the wrong order."], "structure": {"cell": {"a": 8.275, "b": 14.325, "c": 8.555, "beta": 108.8}, "sites": [["Ba", "4i", 0.258, 0, 0.7845], ["Ba", "8j", 0.2362, 0.165, 0.2136], ["Au", "2a", 0, 0, 0], ["Se", "4g", 0, 0.3338, 0], ["I", "2d", 0, 0.5, 0.5], ["I", "4h", 0, 0.1699, 0.5]], "relaxed_in": "r²SCAN+rVV10", "before_relaxation": {"source": "a calculated one from the Alexandria database", "space_group": "C2/m", "cell": {"a": 8.382, "b": 14.511, "c": 8.728, "beta": 108.58}, "sites": [["Ba", "4i", 0.2605, 0, 0.7873], ["Ba", "8j", 0.2361, 0.1656, 0.2118], ["Au", "2a", 0, 0, 0], ["Se", "4g", 0, 0.3336, 0], ["I", "2d", 0, 0.5, 0.5], ["I", "4h", 0, 0.1694, 0.5]]}}, "values": {"formation_energy_eV_per_atom": -1.732, "energy_above_hull_meV_per_atom": 16, "cohesive_energy_eV_per_atom": 3.98, "band_gap_eV": 0.0, "states_at_fermi_level_per_eV_per_atom": 0.33, "unenhanced_sommerfeld_coefficient_mJ_per_K2_per_mol_of_atoms": 0.77, "density_g_per_cm3": 5.4, "volume_Å3_per_atom": 40.0, "magnetic_order": "antiferromagnetic", "kind_of_order_is_decided_in_this_method": true, "net_moment_μB_per_formula_unit": 0.0, "formation_energy_with_spin_orbit_eV_per_atom": -1.729, "band_gap_with_spin_orbit_eV": 0.0, "states_at_fermi_level_with_spin_orbit_per_eV_per_atom": 0.34, "dimensions_of_bonding": 3, "is_polar": false, "nearest_neighbours_Å": {"Ba–Au": 3.23, "Ba–Se": 3.27, "Ba–I": 3.59}, "neighbours": {"Ba1": "1 Au at 3.24 Å, 2 Se at 3.27 Å and 3 I (2 at 3.61 and 1 at 3.62 Å)", "Ba2": "1 Au at 3.23 Å, 2 Se at 3.27 Å and 3 I at 3.59 Å", "Au": "6 Ba (4 at 3.23 and 2 at 3.24 Å) [octahedron, angles 86 to 94°]", "Se": "6 Ba at 3.27 Å", "I1": "6 Ba (4 at 3.59 and 2 at 3.62 Å)", "I2": "6 Ba (4 at 3.59 and 2 at 3.61 Å)"}, "lowest_mixture_of_other_formulas": [{"formula": "Ba2SeI", "space_group": "R-3m", "share_of_atoms": 0.667, "formation_energy_eV_per_atom": -2.019, "structure_is_from": "Alexandria"}, {"formula": "Ba2AuI", "space_group": "R-3m", "share_of_atoms": 0.333, "formation_energy_eV_per_atom": -1.208, "structure_is_from": "OQMD"}], "energy_above_that_mixture_meV_per_atom": 16}, "notes_on_the_results": {"notes": ["Through its 2 Se and 3 I, each Ba shares edges with 8 Ba, and corners with 9 Ba (Ba–Se/I–Ba 82 to 180°). That count leaves out Au."], "on_the_method": {"known_error": "On compounds with a large volume per atom in our tests, it missed measured formation enthalpies by 0.06 eV per atom and volumes by 1.7% on average. Its competing phases and elements may have used any of our builds. Put on one zero, their energies agreed within 0.13 meV per atom in nine of ten, but about one magnetic run in fifty ended in another state."}}, "run_times": {"relaxation_and_ground_state": ["The learned potential PET-MAD, first guess at the structure, which DFT may not use (12 atoms): 9 s on 4 vCPUs (Intel Xeon).", "r²SCAN+rVV10 single point (12 atoms, 3×3×3 k-mesh, spin-polarised): 53 s on 4 vCPUs (Intel Xeon).", "r²SCAN+rVV10 single point, 10 runs (light settings): from 5 s (12 atoms, 84 k-points) to 51 s (24 atoms, 40 k-points, spin-polarised) on 16 vCPUs, summing to 3.6 min.", "r²SCAN+rVV10 relaxation, 3 runs (spin-polarised): from 53 s (12 atoms, 84 k-points, 5 steps) to 2.4 min (24 atoms, 108 k-points, 4 steps) on 16 vCPUs (Intel Xeon), summing to 4.3 min.", "r²SCAN+rVV10 single point with band energies (24 atoms, 108 k-points, bands at 78 k-points, spin-polarised): 3.8 min on 16 vCPUs (Intel Xeon).", "r²SCAN+rVV10 single point with density of states (24 atoms, 24 k-points, 192-point k-mesh for the density of states, spin-polarised): 77 s on 16 vCPUs (Intel Xeon).", "r²SCAN+rVV10+SOC single point with density of states (24 atoms, 24 k-points, 192-point k-mesh for the density of states): 1.8 min on 16 vCPUs (AMD EPYC).", "Together these used 4.0 vCPU-hours."]}}